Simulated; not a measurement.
{"formula": "Dy2O3", "space_group": "Ia-3", "property": "point defect", "of": {"defect": "In on Dy's site", "site": ["Dy", "8a", 0, 0, 0]}, "method": {"name": "HSE06 supercell at one k-point, with the atoms relaxed from where r²SCAN left them after a search in PBEsol, and corrected for its size, with r²SCAN's changes of energy in a larger supercell of 160 atoms", "program": "VASP 6.6.1, with our DFT code for the band gap and the permittivities, and pydefect 0.10.1 for the correction", "known_error": "This sort of defect wasn't checked systematically, but donors' levels deeper than 0.1 eV were 0.3 eV from measured ones on average, and anion vacancies' 0.5 eV; those tests had no larger supercell and no relaxation in the hybrid. This method failed a later check on impurities of many sorts, though it would have passed without the cases in Ge. It missed 11 of 52 measured levels, and we allowed at most a fifth. With each missed one put at a band edge, it was off by 17% of the gap on average, and a guess of mid-gap by 24%. That leaves out 54 more, which it hadn't settled or hadn't been run for. Of the 33 in hosts other than Ge it missed 2, and was off by 9%, against that guess's 24%."}, "notes": ["An electron that might trap itself beside it wasn't sought. An element's sites are numbered in the order in which the structure lists them.", "The remaining notes are on the crystal's structure and ground state.", "Dy is calculated as trivalent, with its 4f electrons held in the core, so their moment and levels are left out. Its PAW file is pslibrary's, regenerated with an added f projector that was set by agreement with VASP.", "The gap in r²SCAN is usually too narrow, but the 4f levels that are left out, above all Pr's and Tb's, can really lie inside a wide gap, and make the real one narrower still."], "caution": "Some of these results are doubtful; see the notes after them.", "structure": {"cell": {"a": 10.598}, "sites": [["Dy", "8a", 0, 0, 0], ["Dy", "24d", 0.2825, 0, 0.25], ["O", "48e", 0.0986, 0.141, 0.6295]], "relaxed_in": "r²SCAN", "starting_structure": "a calculated one from the Materials Project"}, "values": {"stable_charges": null, "transition_levels": null}, "ground_state": {"method": "r²SCAN", "program": "our DFT code", "energy_above_hull_meV_per_atom": 0, "magnetic_order_without_4f_moments": "none"}, "notes_on_the_results": {"notes": ["Charges from +2 to −2 were calculated, in a supercell of 80 atoms whose images lie 10.6 Å apart. There, at one mean-value k-point, away from Γ, VASP relaxed 45 defect structures with PBEsol, and then, with r²SCAN, the best at each charge that the defect held. A relaxation stops, often at its first step in the second functional, once it is predicted to gain under 4 meV more in the first or 8 meV in the second, and that gain is counted. One that runs out of steps may have up to 50 meV left. The size correction (after Kumagai and Oba) uses a static permittivity of 12.8. Each of two sites of Dy had its own search through the charges. The numbers here are for the site Dy1, on which the defect costs least in r²SCAN, to within 0.1 eV, in mid-gap.", "VASP then relaxed the perfect cell and five of the defect's structures in HSE06, on the same lattice. The perfect cell's atoms moved by up to 0.01 Å, which gained 0.01 eV, and the defect's structures were given the same moves beforehand. The valence-band top is the perfect cell's highest level, moved by r²SCAN's step from its k-point to the true top, and the gap of 5.5 eV is HSE06's by our DFT code. The 4f electrons of Dy are held in the core, so any band edge, level or trapping that they would bring is left out.", "With r²SCAN, VASP also relaxed the states that are stable or nearly so in a larger supercell, of 160 atoms whose images lie 15.0 Å apart, and corrected them likewise. That changed their energies by −0.01 eV at +1, 0.00 eV at 0, −0.02 eV at −1 and −0.08 eV at −2. HSE06 wasn't run in that cell, and its energies at those charges are given the same changes.", "Its levels in HSE06 aren't settled, since the study in r²SCAN, with self-interaction taken out, traps a hole on it, and the hybrid binds it less than that study does, and by under 0.6 eV if at all, starting from a structure from that study.", "Counting from the valence-band top, the study from r²SCAN's energies, in the same gap, has (+1/0) at 0.58 eV; (0/−2) at 4.74 eV. That study's energy at a charge of +1 isn't plain r²SCAN's, whose self-interaction tends to spread a carrier. The trapped hole's energy is taken from its orbital, as calculated in the same structure without that carrier. Not all of that study's levels are settled.", "These further numbers aren't settled. By HSE06's own states, at +2, +1, 0, −1 and −2, (+2/+1) lies 0.22 eV above the valence-band top, (+1/0) lies 0.22 eV above the valence-band top and (0/−2) lies 0.75 eV below the conduction-band bottom.", "This defect has no settled list of stable charges in HSE06 or DD-RSH-CAM, so the functionals aren't compared on those, or on whether it has donor or acceptor levels. The one level that can be compared is (0/−2): r²SCAN and DD-RSH-CAM put it 86% and 83% of the way up their gaps, and differ by 3% of the gap. Levels that aren't settled in HSE06 or DD-RSH-CAM are left out of this comparison, and the functionals may differ more on those. These results aren't independent: each hybrid starts from r²SCAN's structures and spins and tries no other charge, and r²SCAN takes HSE06's band edges.", "The remaining notes are on the crystal's structure and ground state.", "Only estimates put some other structures of this formula higher, so one may still be lower. They rest partly on a stored DFT result in VASP's r²SCAN+rVV10, shifted by a fit to the scale of our DFT code's r²SCAN, and partly on a structure that a learned potential relaxed, and DFT didn't."]}, "run_times": {"this_property": ["Our DFT code, r²SCAN single point (40 atoms, 3×3×3 k-mesh): 10 s on 4 vCPUs (AMD EPYC).", "Our DFT code, HSE06 single point with band energies (40 atoms, 2×2×2 k-mesh, bands at 2 k-points): 2.6 min on 16 vCPUs (AMD EPYC).", "Our DFT code, r²SCAN single point with band energies (40 atoms, 32 k-points, bands at 4 k-points): 18 s on 4 vCPUs (AMD EPYC).", "Our DFT code, r²SCAN DFPT Γ-point phonons, permittivity and Born charges with their ground state (40 atoms, 3×3×3 k-mesh): 9.3 min on 16 vCPUs (AMD EPYC).", "pydefect, finite-size charge corrections, 62 runs: 2 to 5 s each on 4 vCPUs, summing to 2.7 min.", "Its runs, timed or not, include those on the perfect crystal, and the semilocal search for the defect's structures."]}}